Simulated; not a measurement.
{"series": "Ions by the loss of Me from MMe3(PH3), in the gas", "what_changes": "the central atom, M", "about": "These values are gathered from the members' own records, and the series may have further members that aren't given here. A pair of members is compared in the methods that have both. The methods disagree on it if two put it in opposite orders, each by more than any stated margin, and it's otherwise too close to tell if one is within that margin. Signs are counted likewise. A percentage is null where the mean size is within the margin. Agreement between methods doesn't show that they're right.", "quantities": [{"quantity": "the threshold at 0 K of dissociative attachment, with the electron on what is lost, in eV"}, {"quantity": "the threshold at 0 K of dissociative ionisation, in eV", "methods_and_checks": ["A threshold is the least energy that an electron has to bring for the parts at rest, with no barrier or resonance calculated, and a negative one means that the step gives out energy. Single points in PySCF, in a triple-zeta basis with diffuse functions (quadruple zeta for CCSD(T)), on ωB97X-D3(BJ) structures, with a shared spin–orbit shift and, unless the value is vertical, zero-point energy. A member may never have been made. Each ion has the lowest form that any start reached. Other isomers weren't searched for, and may lie lower. The check that follows covers only the members that are marked as within it. On 16 measured thresholds of dissociative ionisation (of halomethanes, three hydrides and three carbonyls), ωB97M-V is off by a mean of 0.25 eV (2.1%), which passes the limit of 3% that was set beforehand, as do its trends."], "members": [{"member": "e⁻ + BMe3(PH3) → BMe2(PH3)⁺ + CH3 + 2 e⁻", "ωB97M-V": 9.06, "PBE0-D3(BJ)": 9.02, "r²SCAN-D4": 8.86, "B2GP-PLYP-D3(BJ)": 8.94, "CCSD(T)": 9.11}, {"member": "e⁻ + AlMe3(PH3) → AlMe2(PH3)⁺ + CH3 + 2 e⁻", "ωB97M-V": 8.77, "PBE0-D3(BJ)": 8.67, "r²SCAN-D4": 8.58, "B2GP-PLYP-D3(BJ)": 8.65, "CCSD(T)": 8.78}, {"member": "e⁻ + GaMe3(PH3) → GaMe2(PH3)⁺ + CH3 + 2 e⁻", "ωB97M-V": 8.44, "PBE0-D3(BJ)": 8.32, "r²SCAN-D4": 8.25, "B2GP-PLYP-D3(BJ)": 8.35, "CCSD(T)": 8.5}, {"member": "e⁻ + InMe3(PH3) → InMe2(PH3)⁺ + CH3 + 2 e⁻", "ωB97M-V": 8.05, "PBE0-D3(BJ)": 7.88, "r²SCAN-D4": 7.79, "B2GP-PLYP-D3(BJ)": 7.91, "CCSD(T)": 8.06}], "agreement": {"margin": 0.05, "all methods": {"on_each_member's_sign": {"agree": 4, "disagree": 0}, "on_each_pair's_order": {"agree": 6, "disagree": 0}}, "PBE0-D3(BJ) against ωB97M-V": {"on_each_member's_sign": {"agree": 4, "disagree": 0}, "on_each_pair's_order": {"agree": 6, "disagree": 0}, "mean_difference": -0.108, "mean_absolute_difference_as_percent_of_the_mean_size": 1.3, "mean_absolute_difference_in_changes_between_members_as_percent_of_their_mean_size": 12.2}, "r²SCAN-D4 against ωB97M-V": {"on_each_member's_sign": {"agree": 4, "disagree": 0}, "on_each_pair's_order": {"agree": 6, "disagree": 0}, "mean_difference": -0.21, "mean_absolute_difference_as_percent_of_the_mean_size": 2.4, "mean_absolute_difference_in_changes_between_members_as_percent_of_their_mean_size": 6.5}, "B2GP-PLYP-D3(BJ) against ωB97M-V": {"on_each_member's_sign": {"agree": 4, "disagree": 0}, "on_each_pair's_order": {"agree": 6, "disagree": 0}, "mean_difference": -0.118, "mean_absolute_difference_as_percent_of_the_mean_size": 1.4, "mean_absolute_difference_in_changes_between_members_as_percent_of_their_mean_size": 4.5}, "CCSD(T) against ωB97M-V": {"on_each_member's_sign": {"agree": 4, "disagree": 0}, "on_each_pair's_order": {"agree": 6, "disagree": 0}, "mean_difference": 0.0325, "mean_absolute_difference_as_percent_of_the_mean_size": 0.4, "mean_absolute_difference_in_changes_between_members_as_percent_of_their_mean_size": 5.7}}}, {"quantity": "the threshold at 0 K of dissociative attachment, with the electron on what remains, in eV"}]}